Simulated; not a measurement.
{"formula": "NbRhPt", "space_group": "Cmcm", "property": "orbital make-up of the electronic states", "method": {"name": "r²SCAN, with Löwdin's projections of the states", "program": "our DFT code", "known_error": "In our tests on 61 crystals, our DFT code and VASP agreed within 0.05 eV on a centre and 1 point on a share nine times in ten, but another choice of orbitals often changes a share by 10 to 60% of itself, and typically moves a centre by 0.1 eV, or by 0.3 for an early metal's d and 0.7 for a metal's p."}, "notes": ["Our DFT code projects the states on free atoms' orbitals, made orthogonal by Löwdin's method, and our own script averages over energy, so counts and shares are approximate.", "A shell's centre is the mean energy of the middle 80% of its filled states, over all its element's atoms, and its marks are the means around their 10% and 90% points. Its count includes its share of the bonds, so a formally empty shell has one too.", "Energies are from the Fermi level, and states are counted down to −12 eV, or −17 for Nb 4d. A shell may have gaps between its marks, so its centre is a mean and needn't be a level. Weight in a distant band can pull a mark far out, and the centre too.", "Densities of states are of both spins, and are converged to about 5%, except beside narrow peaks and in dips. Those at the Fermi level are averaged over about 0.1 eV, so beside a steep edge they take in its tail.", "The rest of the states lies in shells that aren't named, such as most elements' outer s, or in no orbital, as between the atoms. Most metals' empty p shells aren't projected on, so their neighbours' counts and shares take in part of that weight.", "These states are calculated without spin–orbit coupling, which would split Pt 5d."], "structure": {"cell": {"a": 3.885, "b": 11.979, "c": 3.999}, "sites": [["Nb", "4c", 0, 0.1004, 0.25], ["Rh", "4c", 0, 0.7505, 0.25], ["Pt", "4c", 0, 0.4219, 0.25]], "relaxed_in": "r²SCAN", "starting_structure": "a calculated one from the Alexandria database"}, "values": {"filled_shells": {"Nb 4d": {"electrons_per_atom": 4.1, "centre_eV": -3.15, "lower_mark_eV": -6.0, "upper_mark_eV": -0.6}, "Rh 4d": {"electrons_per_atom": 8.2, "centre_eV": -3.09, "lower_mark_eV": -5.4, "upper_mark_eV": -1.2}, "Pt 5d": {"electrons_per_atom": 8.8, "centre_eV": -4.08, "lower_mark_eV": -5.9, "upper_mark_eV": -1.6}}, "states_at_the_fermi_level_per_eV_per_atom": 0.72, "mean_states_per_eV_per_atom_in_ranges_from_the_fermi_level": {"−1.5 to 0 eV": 0.72, "−0.3 to 0 eV": 0.55, "0 to 0.3 eV": 0.84, "0 to 1.5 eV": 0.79}, "shares_at_the_fermi_level_percent": {"Nb 4d": 46, "Rh 4d": 25, "Pt 5d": 19, "the rest": 11}, "states_at_the_fermi_level_per_eV_per_atom_of_its_element": {"Nb 4d": 0.99, "Rh 4d": 0.53, "Pt 5d": 0.41}}, "ground_state": {"method": "r²SCAN", "program": "our DFT code", "energy_above_hull_meV_per_atom": 35, "magnetic_order": "none"}, "notes_on_the_results": {"notes": ["Within 1.5 eV of the Fermi level the density of states, per eV and atom and averaged over about 0.1 eV, is highest (1.10) at the lower end of that range. Within 1.5 eV of the Fermi level it is lowest (0.48) at −0.25 eV."]}, "run_times": {"this_property": ["Our DFT code, r²SCAN single point with density of states (6 atoms, 900 k-points, 5,508-point k-mesh for the density of states): 20 s on 16 vCPUs (AMD EPYC)."]}}